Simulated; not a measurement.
{"property": "hyperfine couplings of a paramagnetic defect, as ESR and ENDOR would see them", "host": "β-Ga₂O₃", "formula": "Ga2O3", "defect": "N on a site of O next to a vacancy of O", "symbol": "N_O–v_O", "charge": 0, "spin_S": "1/2", "lies_on": "site 1 of O's 3 kinds (3 Ga at a mean 1.91 Å in the crystal) and site 2 of O's 3 kinds (4 Ga at a mean 2.01 Å in the crystal)", "method": "Every coupling is calculated by DFT, and not measured, in the plane-wave PAW program VASP 6.6.1 (a patched build), with the tensors as in Szász, Hornos, Marsman and Gali (Phys. Rev. B 88, 075202). Each is under its method's name: the screened hybrid HSE06; DD-PBE0, an unscreened hybrid with a share of 1/ε∞ = 0.265 of exact exchange (with ε∞ from r²SCAN in our DFT code); the meta-GGA r²SCAN; or the GGA PBEsol. With less exact exchange a trapped carrier tends to spread further. The cell has 170 sites, on r²SCAN's lattice from our DFT code, with the Γ point alone, a cutoff of 405 eV and the PAW files Ga_d_GW, N and O. The starting structure and the spin came from an earlier search over sites, shapes and spins, in r²SCAN and HSE06 in our DFT code. HSE06 relaxed it at that spin, aiming at forces under 0.05 eV/Å. Each method was then made self-consistent at that one structure and spin, from HSE06's orbitals. The contact term includes VASP's perturbative term for the core's polarisation at N and O, which VASP finds with a GGA's potential in every method. It leaves out the frozen core's polarisation at Ga. The calculation is scalar-relativistic, with no spin–orbit coupling, and so has no g shift and no orbital term. It has no vibrations either. Nuclear spins, moments and abundances are from EasySpin's table, after Stone (IAEA INDC(NDS)-0658 and 0650).", "lab_check": "For nuclei other than transition-metal guests' own, the method passed its check against 73 measured couplings of 45 centres: HSE06's median error in a coupling's size was 7%, with 65 within 30%. DD-PBE0's was 7%, r²SCAN's 10% and PBEsol's 19%. HSE06's median error in 16 measured quadrupole couplings' sizes was 8%, and 58 of 71 centres had the point group of their source's model. Signs weren't checked, and many of the measured values were read from abstracts or from others' tables. Another 8 measured centres have no finished calculation.", "known_error": "In tests in HSE06 on a few centres, the largest coupling of the atom with the most spin changed by up to 7% in a cell twice as large (5 centres, in SiC, AlN, Si₃N₄ and HfO₂), by up to 3% with a higher cutoff and finer grids (9 centres), and by under 1% when relaxed further (10). In the first two of those tests, weaker couplings changed by up to 11% and 6%. All of those were at the Γ point. For five more centres in smaller cells of InGaZnO₄, In₂O₃ and ZnO, three of them at a mean-value point, the higher cutoff and finer grids changed none by over 4%. In narrower gaps the spin reaches further, and the errors are larger: for Se⁺ in Si, in PBEsol, 512 sites on a mesh changed the nearest Si's coupling by about 20%, and a weaker one by over a factor of two. Each PAW file was tested on a few small radicals or free ions, against all-electron X2C in PySCF in the same functional, with the coupling's operator by our own code. Each isotope below has VASP's error in a for the worst test with s-like spin, and for the worst with pure p or d spin, whose a comes from polarisation alone, where there was such a test. Those errors are percentages of the all-electron HSE06 value, and a positive one lies on the side away from zero. With p or d spin, much of r²SCAN's and PBEsol's difference from HSE06 in a is this error in the core's treatment, so b and the atoms' spins compare the functionals more fairly. The field gradients weren't tested in that way. Quadrupole couplings of B, Zn, Ga, Ge and In may be somewhat off. Searching 61 defects again, with three times the random moves, found a lower state at 7 of their 183 stable charges (4%).", "definitions": "Couplings are for H = S·A·I, with the state's whole spin S, and include the sign of the isotope's magnetic moment. The isotropic part a is the contact term. The axial part b is half of the dipolar principal value of largest size, so an axial tensor has a + 2b along its axis and a − b across it. At g = 2, 28.0 MHz splits a line by 1 mT. Vzz is the electric field gradient's principal value of largest size, and η is |Vxx − Vyy|/|Vzz|. In the methods other than HSE06, b and Vzz are from the principal values whose axes lie nearest to HSE06's. An atom's spin is the net spin, in electrons, of all the space that is nearer to it than to any other atom, so a vacancy's is shared among its neighbours. The parts by angular momentum are those within its PAW sphere, which misses much of a diffuse orbital and can take in some of a neighbour's. Places are in Å from the defect's middle. They and the axes are in the Cartesian frame of the primitive cell below. A small v is a vacancy.", "notes": ["In the search this charge was never the lowest, at any Fermi level in the gap, so it would be seen only out of equilibrium, as after light or irradiation."], "structure_in_HSE06": {"in_words": "One N lies on a 4-fold site of O, with 4 Ga at 1.91 to 1.98 Å. A 3-fold site of O is empty, 2.46 Å from the N.", "atoms_as_element_x_y_z_spin": ["N -0.24 0.00 1.21 0.03", "Ga -0.19 0.00 -2.96 0.49", "Ga -1.56 0.00 2.58 0.01", "Ga -0.19 1.62 0.15 0.05", "Ga -0.19 -1.62 0.15 0.05", "Ga 1.57 0.00 2.01 0.00", "O 1.81 1.58 0.60 0.01", "O 1.81 -1.58 0.60 0.01"]}, "spin_on_all_atoms_by_element": {"HSE06": {"Ga": 0.65, "N": 0.03, "O": 0.33}, "DD-PBE0": {"Ga": 0.64, "N": 0.03, "O": 0.33}, "r²SCAN": {"Ga": 0.63, "N": 0.03, "O": 0.34}, "PBEsol": {"Ga": 0.6, "N": 0.03, "O": 0.37}}, "isotopes": {"¹⁴N": {"I": "1", "γ/2π_MHz/T": 3.078, "Q_barn": 0.02044, "natural_abundance_percent": 99.632, "tests_on_radicals": {"with s-like spin": {"all_electron_a_in_HSE06_MHz": 127, "VASP's_error_percent": {"HSE06": 2, "r²SCAN": 13, "PBEsol": 5}}, "with pure p spin": {"all_electron_a_in_HSE06_MHz": 26.2, "VASP's_error_percent": {"HSE06": 6, "r²SCAN": 67, "PBEsol": 22}}, "VASP's_error_in_b_in_HSE06_percent": 3}}, "⁶⁹Ga": {"I": "3/2", "γ/2π_MHz/T": 10.248, "Q_barn": 0.171, "natural_abundance_percent": 60.108, "tests_on_radicals": {"with s-like spin": {"all_electron_a_in_HSE06_MHz": 1783, "VASP's_error_percent": {"HSE06": -1, "r²SCAN": -3, "PBEsol": 0}}, "with pure p spin": {"all_electron_a_in_HSE06_MHz": -310, "VASP's_error_percent": {"HSE06": 22, "r²SCAN": 31, "PBEsol": 5}}, "VASP's_error_in_b_in_HSE06_percent": -2}}, "¹⁷O": {"I": "5/2", "γ/2π_MHz/T": -5.774, "Q_barn": -0.0256, "natural_abundance_percent": 0.038, "tests_on_radicals": {"with s-like spin": {"all_electron_a_in_HSE06_MHz": -275, "VASP's_error_percent": {"HSE06": 3, "r²SCAN": 15, "PBEsol": 6}}, "with pure p spin": {"all_electron_a_in_HSE06_MHz": -58.8, "VASP's_error_percent": {"HSE06": 5, "r²SCAN": 69, "PBEsol": 19}}, "VASP's_error_in_b_in_HSE06_percent": 2}}}, "about_the_shells": "No symmetry was imposed on the runs. The approximate point group has those of the crystal's operations that keep the nearby atoms within 0.07 Å (0.2 Å in a flexible network, if its bonds match), and the main spins and their couplings within 15%, in HSE06 or on a mesh if one was run. Spins and tensors are averaged over it, since the supercell and its k-point often have less symmetry than the defect. Where they split like nuclei by more than that, the group found is too low. A shell is the nuclei of one element that lie about as far from the defect's middle and whose principal values match within about 5% of the largest, by symmetry or by chance. Its values are their mean, and its place, neighbours and axis are those of one of them. Only the defect's own atoms, those with the most spin and the most strongly coupled are given, and none that lies nearly as close to the defect's image in the next cell. The values are for one frozen structure, whose spin can be gathered on fewer atoms than ESR finds. A real centre that hops or tunnels between like distortions shows their average, and one on another of the host's sites may differ.", "approximate_point_group": "Cs", "shells": [{"nucleus": "¹⁴N", "count": 1, "role": "the defect's own", "place_Å": "-0.24 0.00 1.21", "from_the_nearest_atom_with_the_most_spin_Å": 4.16, "neighbours": "4 Ga at 1.91 to 1.98 Å", "spin_on_each_atom": {"HSE06": 0.029, "DD-PBE0": 0.03, "r²SCAN": 0.031, "PBEsol": 0.027}, "spin_in_its_sphere_in_HSE06": {"s": 0.004, "p": 0.018}, "isotropic_a_MHz": {"HSE06": 12.3, "DD-PBE0": 12.2, "r²SCAN": 13.3, "PBEsol": 14.4}, "core's_part_of_a_in_HSE06_MHz": -1.09, "axial_b_MHz": {"HSE06": 1.4, "DD-PBE0": 1.43, "r²SCAN": 1.51, "PBEsol": 1.15}, "principal_values_in_HSE06_MHz": [15.1, 10.9, 10.9], "axis_of_b_in_HSE06": "0.08 0.00 1.00", "quadrupole_coupling_eQVzz/h_MHz": {"HSE06": 1.32, "DD-PBE0": 1.32, "r²SCAN": 1.36, "PBEsol": 1.29}, "η_in_HSE06": 0.79}, {"nucleus": "⁶⁹Ga", "count": 1, "role": "the one with the most spin in HSE06", "place_Å": "-0.19 0.00 -2.96", "neighbours": "3 O at 1.85 to 1.88 Å", "spin_on_each_atom": {"HSE06": 0.491, "DD-PBE0": 0.494, "r²SCAN": 0.471, "PBEsol": 0.393}, "spin_in_its_sphere_in_HSE06": {"s": 0.134, "p": 0.126, "d": 0.006}, "isotropic_a_MHz": {"HSE06": 2589, "DD-PBE0": 2607, "r²SCAN": 2571, "PBEsol": 2185}, "axial_b_MHz": {"HSE06": 80.5, "DD-PBE0": 81.4, "r²SCAN": 77.8, "PBEsol": 63.3}, "principal_values_in_HSE06_MHz": [2750, 2509, 2508], "axis_of_b_in_HSE06": "0.40 0.00 0.92", "quadrupole_coupling_eQVzz/h_MHz": {"HSE06": 16.4, "DD-PBE0": 16.1, "r²SCAN": 16.4, "PBEsol": 24.9}, "η_in_HSE06": 0.56}, {"nucleus": "¹⁷O", "count": 2, "place_Å": "-1.22 -1.50 -3.27", "from_the_nearest_atom_with_the_most_spin_Å": 1.85, "neighbours": "3 Ga at 1.84 to 1.95 Å", "spin_on_each_atom": {"HSE06": 0.063, "DD-PBE0": 0.063, "r²SCAN": 0.063, "PBEsol": 0.06}, "spin_in_its_sphere_in_HSE06": {"s": 0.006, "p": 0.048}, "isotropic_a_MHz": {"HSE06": -51.5, "DD-PBE0": -51.7, "r²SCAN": -52.2, "PBEsol": -47.4}, "core's_part_of_a_in_HSE06_MHz": 7.5, "axial_b_MHz": {"HSE06": -10.2, "DD-PBE0": -10.3, "r²SCAN": -10.3, "PBEsol": -9.13}, "principal_values_in_HSE06_MHz": [-72.0, -41.6, -40.9], "axis_of_b_in_HSE06": "0.52 0.53 0.67", "quadrupole_coupling_eQVzz/h_MHz": {"HSE06": 6.7, "DD-PBE0": 6.69, "r²SCAN": 6.55, "PBEsol": 6.61}, "η_in_HSE06": 0.15}, {"nucleus": "¹⁷O", "count": 1, "place_Å": "1.12 0.00 -4.30", "from_the_nearest_atom_with_the_most_spin_Å": 1.88, "neighbours": "4 Ga at 1.88 to 2.07 Å", "spin_on_each_atom": {"HSE06": 0.043, "DD-PBE0": 0.043, "r²SCAN": 0.043, "PBEsol": 0.042}, "spin_in_its_sphere_in_HSE06": {"s": 0.005, "p": 0.033}, "isotropic_a_MHz": {"HSE06": -39.0, "DD-PBE0": -39.0, "r²SCAN": -40.1, "PBEsol": -39.4}, "core's_part_of_a_in_HSE06_MHz": 5.14, "axial_b_MHz": {"HSE06": -7.08, "DD-PBE0": -7.15, "r²SCAN": -7.04, "PBEsol": -6.31}, "principal_values_in_HSE06_MHz": [-53.1, -32.1, -31.7], "axis_of_b_in_HSE06": "-0.36 0.00 0.93", "quadrupole_coupling_eQVzz/h_MHz": {"HSE06": -2.41, "DD-PBE0": -2.39, "r²SCAN": -2.38, "PBEsol": -2.65}, "η_in_HSE06": 0.06}, {"nucleus": "¹⁷O", "count": 2, "place_Å": "2.64 -1.51 -2.43", "from_the_nearest_atom_with_the_most_spin_Å": 3.25, "neighbours": "3 Ga at 1.84 to 1.95 Å", "spin_on_each_atom": {"HSE06": 0.022, "DD-PBE0": 0.023, "r²SCAN": 0.022, "PBEsol": 0.021}, "spin_in_its_sphere_in_HSE06": {"s": 0.002, "p": 0.008}, "isotropic_a_MHz": {"HSE06": -13.2, "DD-PBE0": -13.1, "r²SCAN": -15.0, "PBEsol": -16.7}, "core's_part_of_a_in_HSE06_MHz": 1.17, "axial_b_MHz": {"HSE06": -1.87, "DD-PBE0": -1.9, "r²SCAN": -2.18, "PBEsol": -1.61}, "principal_values_in_HSE06_MHz": [-17.0, -11.4, -11.3], "axis_of_b_in_HSE06": "0.89 -0.37 -0.25", "quadrupole_coupling_eQVzz/h_MHz": {"HSE06": 4.93, "DD-PBE0": 4.92, "r²SCAN": 4.75, "PBEsol": 4.75}, "η_in_HSE06": 0.41}, {"nucleus": "¹⁷O", "count": 2, "place_Å": "0.20 -3.01 -1.16", "from_the_nearest_atom_with_the_most_spin_Å": 3.52, "neighbours": "3 Ga at 1.84 to 1.96 Å", "spin_on_each_atom": {"HSE06": 0.015, "DD-PBE0": 0.015, "r²SCAN": 0.014, "PBEsol": 0.014}, "spin_in_its_sphere_in_HSE06": {"s": 0.001, "p": 0.007}, "isotropic_a_MHz": {"HSE06": -12.3, "DD-PBE0": -12.1, "r²SCAN": -12.7, "PBEsol": -15.6}, "core's_part_of_a_in_HSE06_MHz": 1.03, "axial_b_MHz": {"HSE06": -1.77, "DD-PBE0": -1.81, "r²SCAN": -1.9, "PBEsol": -1.44}, "principal_values_in_HSE06_MHz": [-15.8, -10.6, -10.4], "axis_of_b_in_HSE06": "-0.02 1.00 -0.05", "quadrupole_coupling_eQVzz/h_MHz": {"HSE06": 5.92, "DD-PBE0": 5.9, "r²SCAN": 5.78, "PBEsol": 5.86}, "η_in_HSE06": 0.32}, {"nucleus": "¹⁷O", "count": 2, "place_Å": "-2.04 -1.53 -0.43", "from_the_nearest_atom_with_the_most_spin_Å": 3.48, "neighbours": "3 Ga at 1.84 to 1.94 Å", "spin_on_each_atom": {"HSE06": 0.012, "DD-PBE0": 0.012, "r²SCAN": 0.012, "PBEsol": 0.011}, "spin_in_its_sphere_in_HSE06": {"s": 0.001, "p": 0.005}, "isotropic_a_MHz": {"HSE06": -7.95, "DD-PBE0": -7.82, "r²SCAN": -8.12, "PBEsol": -10.0}, "core's_part_of_a_in_HSE06_MHz": 0.77, "axial_b_MHz": {"HSE06": -1.38, "DD-PBE0": -1.41, "r²SCAN": -1.51, "PBEsol": -1.06}, "principal_values_in_HSE06_MHz": [-10.7, -6.62, -6.52], "axis_of_b_in_HSE06": "0.68 0.44 -0.59", "quadrupole_coupling_eQVzz/h_MHz": {"HSE06": 6.64, "DD-PBE0": 6.63, "r²SCAN": 6.5, "PBEsol": 6.54}, "η_in_HSE06": 0.03}, {"nucleus": "¹⁷O", "count": 1, "place_Å": "1.63 0.00 -6.85", "from_the_nearest_atom_with_the_most_spin_Å": 4.3, "neighbours": "3 Ga at 1.83 to 1.94 Å", "spin_on_each_atom": {"HSE06": 0.004, "DD-PBE0": 0.004, "r²SCAN": 0.004, "PBEsol": 0.006}, "spin_in_its_sphere_in_HSE06": {"s": 0.001, "p": 0.002}, "isotropic_a_MHz": {"HSE06": -8.78, "DD-PBE0": -8.51, "r²SCAN": -10.6, "PBEsol": -15.2}, "core's_part_of_a_in_HSE06_MHz": 0.16, "axial_b_MHz": {"HSE06": -0.48, "DD-PBE0": -0.47, "r²SCAN": -0.51, "PBEsol": -0.54}, "principal_values_in_HSE06_MHz": [-9.73, -8.32, -8.29], "axis_of_b_in_HSE06": "-0.44 0.00 0.90", "quadrupole_coupling_eQVzz/h_MHz": {"HSE06": 5.26, "DD-PBE0": 5.25, "r²SCAN": 5.11, "PBEsol": 5.21}, "η_in_HSE06": 0.4}], "agreement_between_methods": {"about": "Each is against HSE06. The overlap is 1 − Σ|s − s′|/Σ(|s| + |s′|) over all atoms, and is 1 where their spins are the same. The counts and the mean are over the shells above that have a principal value of 5 MHz or more in HSE06, and the mean is of the changes' sizes, in the principal value whose axis lies nearest to that of HSE06's largest. DD-PBE0 has nearly HSE06's share of exact exchange in this host, so their agreement is little test.", "DD-PBE0": {"overlap_of_the_atoms'_spins": 0.99, "shells_with_the_same_sign_of_a": "8 of 8", "same_strongest_shell": true, "mean_change_in_the_largest_principal_value_percent": 1}, "r²SCAN": {"overlap_of_the_atoms'_spins": 0.97, "shells_with_the_same_sign_of_a": "8 of 8", "same_strongest_shell": true, "mean_change_in_the_largest_principal_value_percent": 7}, "PBEsol": {"overlap_of_the_atoms'_spins": 0.88, "shells_with_the_same_sign_of_a": "8 of 8", "same_strongest_shell": true, "mean_change_in_the_largest_principal_value_percent": 19}}, "host_crystal": {"space_group": "C2/m", "primitive_cell_Å": ["0.0000 3.0398 0.0000", "-1.3888 0.0000 5.6410", "6.1283 -1.5199 0.0022"], "supercell_matrix": [[-2, -2, -1], [-4, 1, 0], [1, -1, -2]], "nearest_image_Å": 12.6}, "run_times": ["a rough start in PBEsol or PBEsol+U, an HSE06 relaxation, and the couplings in HSE06 and then in the three other methods, in VASP (169 atoms): 6,068 s on 32 vCPUs (Intel Xeon)."]}